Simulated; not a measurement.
{"title": "Ge dissolved in IrSi", "series": ["Ge in silicides, between the sites", "Ge in silicides, on a metal's site", "Ge in silicides, on a non-metal's site", "Guests in IrSi, between the sites", "Guests in IrSi, on the Ir site", "Guests in IrSi, on the Si site"], "method": "Plane-wave PAW DFT in our DFT code, in a neutral periodic cell of the ideal crystal, of fixed size, at 0 K, with no zero-point energy or spin–orbit coupling. The learned potential PET-OMat-S 1.0 proposed starting structures, and gives none of the values. r²SCAN relaxed them with quicker settings: a 2×2×2 k-mesh, a smearing of 0.2 eV, coarser grids, larger cores for a host's late metals, and plane waves that fade out around 390 eV. r²SCAN's energies are single points at those structures, on a 6×6×5 mesh (interpolated from a coarser one) with that cutoff at 570 eV and a search for lower electronic and magnetic states, and are extrapolated from a smearing of 0.1 eV to none. PBEsol, RPBE and optB86b-vdW gave single points on the coarse mesh, with spin only where r²SCAN has moments and with those structures stretched to each one's own lattice, and take r²SCAN's correction for the mesh. As a second code, VASP repeated r²SCAN's single points on the coarse mesh, at 600 eV and with its own PAW datasets, and takes the same correction. It's left out where its run seems to have lost the guest's moment, or didn't converge.", "definitions": "A solution energy is that of putting one guest atom in the crystal, and is positive where that costs energy. The guest comes from diamond-cubic Ge. A removed host atom goes to a reservoir at either of two limits. Each is where the host meets that pure element (face-centred cubic Ir; diamond-cubic Si) or, if that comes first, where the other element's vacancies cost nothing. Each method has its own limits, which are named as in r²SCAN. These are outer bounds, which ignore antisites, the host's other compounds and any that the guest would form. A relaxation volume is by how much the defect would swell the crystal at a fixed shape (which the bulk modulus also assumes), from the cell's pressure. The strain energy is roughly what that swelling would take off the solution energy, and hasn't been taken off. A route's highest saddle includes the making of any vacancy, and so is its activation energy in equilibrium, along its easiest direction. Routes and sites that aren't listed aren't compared, and may be lower.", "known_errors": "These solution energies haven't been checked against measurements. Interstitials' barriers in compounds haven't been checked against measurements. In compounds, activation energies were on average 51% off the measured ones, and 9 of 10 were too high. That misses our mark for the values. In tests, a final mesh 1.6 times as dense moved 9 solution energies by 0.03 eV on average (0.9% of their size, and 0.06 eV at most). Cells of twice the size moved 15 solution energies by 0.05 eV on average (1.4% of their size, and 0.19 eV at most). VASP in our DFT code's place moved 9 solution energies by 0.01 eV on average (0.3% of their size, and 0.03 eV at most).", "doubts": ["Some of these results are doubtful; see the notes after them."], "host": {"name": "IrSi", "structure": "MnP type", "space_group": "Pnma (62)", "r²SCAN lattice constants, Å": [5.54, 3.259, 6.265], "r²SCAN bulk modulus, GPa": 242, "supercell": "96 sites, at least 11.61 Å from their images", "formation energy, eV per atom": {"r²SCAN": -0.73, "PBEsol": -0.73, "RPBE": -0.66, "optB86b-vdW": -0.65, "r²SCAN in VASP": -0.73}, "r²SCAN mean Bader charges, e": {"Ir": -1.32, "Si": 1.32}, "r²SCAN chemical potentials, in eV from the pure elements'": {"Ir-rich": {"Ir": 0.0, "Si": -1.46}, "Si-rich": {"Ir": -1.46, "Si": 0.0}}}, "sites": {"on the Ir site": {"solution energy, eV": {"against pure Ir": {"r²SCAN": 2.19, "PBEsol": 2.11, "RPBE": 1.95, "optB86b-vdW": 1.84, "r²SCAN in VASP": 2.2}, "Ir-rich": {"r²SCAN": 2.19, "PBEsol": 2.11, "RPBE": 1.95, "optB86b-vdW": 1.84, "r²SCAN in VASP": 2.2}, "Si-rich": {"r²SCAN": 0.73, "PBEsol": 0.66, "RPBE": 0.62, "optB86b-vdW": 0.54, "r²SCAN in VASP": 0.74}}, "agreement": "r²SCAN, PBEsol, RPBE and optB86b-vdW put its value against pure Ir from 1.84 to 2.19 eV, a spread of 16% of r²SCAN's value.", "in r²SCAN": {"guest's nearest atoms' distances, Å": {"Si": [2.51, 2.61, 2.61, 2.75, 2.75, 3.1], "Ir": [2.6, 2.65, 2.65, 2.71]}, "guest's Bader charge, e": 0.32, "guest's Bader volume, Å³": 14.0, "guest's moment, μB": 0.0, "relaxation volume, Å³": 5.8, "those distances in the perfect crystal, Å": {"Si": [2.4, 2.4, 2.44, 2.46, 2.56, 2.56], "Ir": [2.83, 2.83, 3.04, 3.04]}, "guest's distance from the site, Å": 0.32, "largest move of a host atom, Å": 0.38, "strain energy of the fixed cell, eV": 0.02, "atoms around the guest (x y z from it, Å)": "Si -1.98 0.00 -1.55; Ir 2.47 0.00 0.83; Si 1.81 -1.78 -0.60; Si 1.81 1.78 -0.60; Ir -0.04 1.51 -2.18; Ir -0.04 -1.51 -2.18; Ir -2.57 -0.01 0.87; Si -1.09 1.77 1.80; Si -1.08 -1.77 1.80; Si 1.20 0.00 2.86; Ir -0.03 3.30 0.30; Ir -0.03 -3.30 0.30"}}, "on the Si site": {"solution energy, eV": {"against pure Si": {"r²SCAN": 0.8, "PBEsol": 0.8, "RPBE": 0.78, "optB86b-vdW": 0.72, "r²SCAN in VASP": 0.8}, "Ir-rich": {"r²SCAN": -0.66, "PBEsol": -0.66, "RPBE": -0.54, "optB86b-vdW": -0.58, "r²SCAN in VASP": -0.66}, "Si-rich": {"r²SCAN": 0.8, "PBEsol": 0.8, "RPBE": 0.78, "optB86b-vdW": 0.72, "r²SCAN in VASP": 0.8}}, "agreement": "r²SCAN, PBEsol, RPBE and optB86b-vdW put its value against pure Si from 0.72 to 0.80 eV, a spread of 10% of r²SCAN's value.", "in r²SCAN": {"guest's nearest atoms' distances, Å": {"Ir": [2.49, 2.49, 2.52, 2.58, 2.61, 2.62], "Si": [2.74, 2.74]}, "guest's Bader charge, e": 0.56, "guest's Bader volume, Å³": 12.5, "guest's moment, μB": 0.0, "relaxation volume, Å³": 2.4, "those distances in the perfect crystal, Å": {"Ir": [2.4, 2.4, 2.44, 2.46, 2.56, 2.56], "Si": [2.71, 2.71]}, "guest's distance from the site, Å": 0.1, "largest move of a host atom, Å": 0.17, "strain energy of the fixed cell, eV": 0.0, "atoms around the guest (x y z from it, Å)": "Ir -1.03 1.79 1.39; Ir -1.03 -1.79 1.39; Ir 1.78 -0.01 -1.79; Ir -1.01 0.00 -2.37; Ir 1.76 -1.75 0.81; Ir 1.77 1.75 0.81; Si -2.01 1.64 -0.89; Si -2.01 -1.64 -0.89; Si 0.01 -3.30 -0.13; Si 0.01 3.30 -0.13; Si 2.73 0.00 2.19"}}, "added, as an interstitial": {"solution energy, eV": {"r²SCAN": 2.43, "PBEsol": 2.48, "RPBE": 2.33, "optB86b-vdW": 2.34, "r²SCAN in VASP": 2.44}, "agreement": "r²SCAN, PBEsol, RPBE and optB86b-vdW put it from 2.33 to 2.48 eV, a spread of 6% of r²SCAN's value.", "in r²SCAN": {"form": "The guest is on a site of Si, 0.22 Å from its centre. An atom of Si (2.4 Å from the guest) lies off the sites, 2.31 Å from an atom of Si.", "guest's nearest atoms' distances, Å": {"Ir": [2.41, 2.45, 2.55, 2.55, 2.84, 2.84], "Si": [2.42, 2.64, 2.64]}, "guest's Bader charge, e": 0.46, "guest's Bader volume, Å³": 12.4, "guest's moment, μB": 0.0, "relaxation volume, Å³": 17.2, "atoms around the guest (x y z from it, Å)": "Ir -0.93 0.00 2.23; Si 0.71 0.00 -2.31; Ir 1.91 0.00 1.54; Ir -0.83 1.78 -1.64; Ir -0.84 -1.77 -1.64; Si -1.93 -1.66 0.70; Si -1.93 1.66 0.70; Ir 1.92 -1.74 -1.15; Ir 1.92 1.74 -1.15; Si 0.16 -3.30 -0.12; Si 0.16 3.30 -0.11", "strain energy of the fixed cell, eV": 0.16}}}, "compared": {"Ir-rich": {"lowest of these sites": {"r²SCAN": "Si site", "PBEsol": "Si site", "RPBE": "Si site", "optB86b-vdW": "Si site", "r²SCAN in VASP": "Si site"}, "each route's highest saddle over the guest on its lowest site, eV": {"as an interstitial": {"r²SCAN": 4.15, "PBEsol": 4.15, "RPBE": 3.85, "optB86b-vdW": 3.87, "r²SCAN in VASP": 4.17}, "by Si vacancies": {"PBEsol": 3.4, "RPBE": 3.04, "optB86b-vdW": 3.37}}, "lowest of these routes": {"r²SCAN": "by Si vacancies", "PBEsol": "by Si vacancies", "RPBE": "by Si vacancies", "optB86b-vdW": "by Si vacancies", "r²SCAN in VASP": "by Si vacancies"}}, "Si-rich": {"lowest of these sites": {"r²SCAN": "Ir site", "PBEsol": "Ir site", "RPBE": "Ir site", "optB86b-vdW": "Ir site", "r²SCAN in VASP": "Ir site"}, "each route's highest saddle over the guest on its lowest site, eV": {"as an interstitial": {"r²SCAN": 2.76, "PBEsol": 2.84, "RPBE": 2.69, "optB86b-vdW": 2.75, "r²SCAN in VASP": 2.76}, "by Si vacancies": {"r²SCAN": 4.82, "PBEsol": 5.0, "RPBE": 4.53, "optB86b-vdW": 4.84, "r²SCAN in VASP": 4.8}}, "lowest of these routes": {"r²SCAN": "as an interstitial", "PBEsol": "as an interstitial", "RPBE": "as an interstitial", "optB86b-vdW": "as an interstitial", "r²SCAN in VASP": "as an interstitial"}}}, "notes_on_the_results": {"doubts": ["With the quicker settings r²SCAN also found a structure 0.21 eV under the lowest interstitial, in which the defect has come apart or disordered the host. It isn't counted.", "The route as an interstitial has doubts, which its own record lists."]}, "run_times": ["r²SCAN relaxation of the perfect supercell, in our DFT code (96 atoms): 40 s on 16 vCPUs (AMD EPYC).", "r²SCAN single points at the full cutoff, on the fine mesh with a search for lower electronic states, and on the coarse mesh, in our DFT code, 12 runs (96 to 97 atoms): 28 to 37 s each on one H100.", "single points in PBEsol, RPBE, optB86b-vdW, in our DFT code, 4 runs (96 to 97 atoms): 10 to 46 s each on one H100.", "relaxations of a reference crystal or molecule in each functional, in our DFT code, 8 runs (1 to 8 atoms): 8 to 105 s each on 8 vCPUs (AMD EPYC, AMD EPYC 9755, Intel Xeon Platinum 8488C).", "a search for single sites' forms with the learned potential PET-OMat-S 1.0, which only proposes structures, 2 runs (96 atoms): 57 to 67 s each on 4 vCPUs (AMD EPYC).", "r²SCAN relaxations of one site, in our DFT code, 2 runs (96 atoms): 75 to 76 s each on 8 vCPUs (Intel Xeon 6975P-C, Intel Xeon Platinum 8488C).", "a search for forms and paths with the learned potential PET-OMat-S 1.0, which only proposes structures, 2 runs (97 atoms): 1,017 to 1,243 s each on 8 vCPUs (AMD EPYC, Intel Xeon).", "a stretch of the search for the lowest path, which is many r²SCAN relaxations and elastic bands, in our DFT code (97 atoms): 469 s on one H100."]}